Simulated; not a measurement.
{"formula": "SbTeI", "space_group": "C2/m", "property": "relaxed structure and ground state", "method": {"name": "r²SCAN0", "program": "dft", "in_general": "The crystal is relaxed with density functional theory in a plane-wave PAW code, using r²SCAN0, a hybrid of r²SCAN with a quarter of exact exchange, with spin. DFT starts from a learned potential's guess (PET-MAD or PET-OMat) where that lies near the starting structure, and from the starting structure too where the guess goes far. A few collinear magnetic orders are tried wherever a moment survives, and the relaxation keeps the starting symmetry unless such an order lowers it. All this is at 0 K, for perfectly ordered crystals, without zero-point energy, spin–orbit coupling, a Hubbard U or long-range dispersion forces. Here r²SCAN relaxes each crystal first and searches its magnetic orders. r²SCAN0 then relaxes it again on a coarser k-mesh, and its energy is corrected to the usual mesh by the change that r²SCAN shows between the two. In HSE06, where we tested it, that leaves an error of about 2 meV per atom in an insulator, and up to 20 in a metal. Where both functionals give a crystal no moments and a gap of over 0.15 eV, and r²SCAN shows that the coarser mesh displaces its structure, that is corrected in the same way.", "caveats": ["Spin–orbit coupling, which is left out, may narrow this gap. In our tests on 207 iodides, pooled over methods from PBE and r²SCAN to hybrids and G₀W₀, it took 0.2 eV off the gap in the median, and up to 0.5.", "It is sometimes given in P-1, a subgroup of this structure's C2/m."]}, "values": {"volume_Å3_per_atom": 37.29, "density_g_per_cm3": 5.59, "formation_energy_eV_per_atom": -0.273, "band_gap_eV": 1.99, "least_direct_gap_eV": 2.44, "magnetic_order": "none"}, "structure": {"cell": {"a": 14.276, "b": 4.271, "c": 9.588, "beta": 130.06}, "sites": [["Sb", "4i", 0.1319, 0, 0.2594], ["Te", "4i", 0.1812, 0, 0.5937], ["I", "4i", 0.4261, 0, 0.1396]], "relaxed_in": "r²SCAN0", "starting_structure": "a measured one from the Crystallography Open Database", "before_relaxation": {"space_group": "C2/m", "cell": {"a": 13.676, "b": 4.228, "c": 9.194, "beta": 128.59}, "sites": [["Sb", "4i", 0.1342, 0, 0.2534], ["Te", "4i", 0.174, 0, 0.5944], ["I", "4i", 0.4184, 0, 0.1365]]}}, "measured": ["Measured at an unlisted temperature: a = 13.676 Å, b = 4.228 Å, c = 9.194 Å and β = 128.59° (Ibanez et al., Journal of Solid State Chemistry, 1983; COD 1008205). The relaxed volume is 7.7% larger. In the measured cell, the relaxed fractional coordinates put every atom within 0.11 Å of its measured place."], "notes_on_the_results": {"notes": ["Relaxed SbTeI: space group C2/m, 6 atoms in the primitive cell, 37.29 Å³ per atom, 5.59 g/cm³", "Neighbours: Sb has 3 Te (1 at 2.80 and 2 at 2.97 Å) and 2 I at 3.19 Å [SbTe₃I₂ square pyramid]. Te has 3 Sb (1 at 2.80 and 2 at 2.97 Å). I has 2 Sb at 3.19 Å (84° apart). The shortest Sb–Sb distance is 3.85 Å.", "The strongest bonds, judged by their lengths, form chains, and the shortest contact between those is Sb–Sb at 3.85 Å.", "Formation energy: −0.273 eV per atom, from rhombohedral Sb (space group R-3m), trigonal Te (space group P3_121) and solid I₂ (space group Cmce).", "Magnetism: no moments.", "r²SCAN had relaxed the crystal to 37.79 Å³ per atom.", "Band gap (r²SCAN0): 1.99 eV, indirect, from a point near k = (0.01, 0.15, 0) to the zone-boundary point k = (0, 0, 0.5). The least direct gap is 2.44 eV, at the zone-boundary point k = (0, 0, 0.5). Spin–orbit coupling, which is left out, may narrow this gap. In our tests on 207 iodides, pooled over methods from PBE and r²SCAN to hybrids and G₀W₀, it took 0.2 eV off the gap in the median, and up to 0.5. On this structure r²SCAN's gap is 0.99 eV, and its least direct gap is 1.38 eV. Here k is in the reciprocal axes of the conventional cell."]}, "run_times": {"this_calculation": ["r²SCAN single point, 3 runs (6 atoms): from 3 s (24 k-points) to 16 s (48 k-points, spin-polarised) on 4 vCPUs (AMD EPYC), summing to 29 s.", "r²SCAN relaxation (6 atoms, 81 k-points, 11 steps): 56 s on 4 vCPUs (AMD EPYC).", "r²SCAN relaxation (6 atoms, 200 k-points, 3 steps): 10 s on 16 vCPUs (AMD EPYC).", "r²SCAN0 relaxation (6 atoms, 24 k-points, 6 steps): 3.3 min on 16 vCPUs (Intel Xeon).", "r²SCAN single point with band energies, 4 runs (6 atoms, 48 k-points): from 11 s (bands at 88 k-points) to 21 s (bands at 39 k-points) on 4 vCPUs, summing to 61 s.", "r²SCAN0 single point with band energies (6 atoms, 81 k-points, bands at 3 k-points): 98 s on 16 vCPUs (AMD EPYC).", "Together these used 92 vCPU-minutes."]}}